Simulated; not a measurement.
{"formula": "CsMnHP3O10", "space_group": "C2", "property": "Bader charges", "method": {"name": "r²SCAN+U (U = 1.7 eV on Mn), with Bader's analysis of the density", "program": "our DFT code", "known_error": "In our tests on over 100 crystals, our DFT code's and VASP's mean charges of an element differed by 0.01 e in the median, and by about 0.3 e at most, in perchlorates, where our DFT code's match a calculation with all the electrons."}, "notes": ["Sites are numbered by element in the order of the structure's list, and are given only where an element's atoms differ by 0.05 e or more.", "A Bader charge is not an oxidation state: in a salt it's usually smaller, and in an alloy it also counts how the atoms share the space.", "Our own script averages the atoms' charges, and gives any maximum of the density on a bond between two like atoms of a non-metal or metalloid to those atoms.", "The remaining notes are on the crystal's structure and ground state.", "In our tests on oxides, the gap in r²SCAN with a U missed measured ones by 0.5 eV on average, and was about as often too wide as too narrow.", "r²SCAN+U can choose the wrong magnetic order, or give one to a crystal that really has none."], "structure": {"cell": {"a": 8.998, "b": 8.678, "c": 6.55, "beta": 113.43}, "sites": [["Cs", "2a", 0, 0, 0], ["Mn", "2b", 0, 0.6671, 0.5], ["H", "2b", 0, 0.2516, 0.5], ["P", "2a", 0, 0.5675, 0], ["P", "4c", 0.177, 0.3836, 0.3931], ["O", "4c", 0.0532, 0.2563, 0.359], ["O", "4c", 0.0653, 0.6553, 0.8584], ["O", "4c", 0.1414, 0.4526, 0.1493], ["O", "4c", 0.1492, 0.8314, 0.5204], ["O", "4c", 0.1634, 0.5139, 0.5408]], "relaxed_in": "r²SCAN+U (U = 1.7 eV on Mn)", "starting_structure": "a measured one from the Crystallography Open Database"}, "values": {"mean_charges_e": {"Cs": 0.94, "Mn": 1.99, "H": 0.67, "P": 3.88, "O": -1.52}, "charges_of_unlike_sites_e": {"O1": -1.51, "O2": -1.55, "O3": -1.61, "O4": -1.48, "O5": -1.47}, "mean_basin_volumes_Å3": {"Cs": 38.4, "Mn": 7.8, "H": 1.1, "P": 2.9, "O": 16.8}}, "ground_state": {"method": "r²SCAN+U", "program": "our DFT code", "energy_above_hull_meV_per_atom": 0, "magnetic_order": "antiferromagnetic"}, "notes_on_the_results": {"notes": ["The basins leave out 5% of the cell, where the density is under 0.001 electrons per bohr³."]}, "run_times": {"this_property": ["Our DFT code, r²SCAN+U single point with Bader charges (32 atoms, 96 k-points, spin-polarised): 53 s on 16 vCPUs (AMD EPYC)."]}}